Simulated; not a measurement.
{"property": "core-level binding energies and their shifts (XPS)", "surface": "bare TiN(100)", "species": "SiMeCl3 (trichloro(methyl)silane), after a reaction on the surface. It is split into CH3Cl2Si (bonded to the surface's Ti) and Cl (bonded to the surface's Ti). Within the adsorbate 1 Si–Cl bond opened.", "structure_from": "r²SCAN+rVV10 in our DFT code relaxed it, after a search with a learned potential. That search was for the whole adsorbate and met this product on the way, so other products may lie lower, and the barrier to it wasn't calculated. In that functional it lies at -2.44 eV from the clean slab and the free adsorbate.", "series": ["Core levels of the products of the adsorption of the methylchlorosilanes on bare TiN(100), changing the number of Cl", "Core levels of the products of the adsorption of SiMeCl3 on the metals, nitrides and oxides that meet in selective deposition, changing the surface"], "slab": "The slab was cut from the bulk crystal, with 4 atomic layers. The lowest 2 are held at the bulk's places. Here its cell has 52 Ti, 52 N, Si, C, 3 H and 3 Cl in all, on 1.16 nm², which makes 0.86 of the added species per nm².", "definition": "A binding energy is the energy that takes one electron out of that atom's core shell, with the other electrons relaxed and the nuclei held, as in the main line of an X-ray photoelectron spectrum (XPS). It counts from the Fermi level. For a shift from a gas, the clean face's work function is added. A shift is this line less the other, so that a positive one is a higher binding energy. Its initial-state part is the change in the depth of the shell's Kohn–Sham level without a hole, and its final-state part is the rest, which is negative where the hole is better screened. Satellites, multiplets and vibrations are left out.", "method": "Plane-wave PAW DFT in VASP 6.6.1, in r²SCAN, RPBE and PBEsol, all on that one structure, with a cutoff of 450 eV, real-space projectors, Gaussian smearing of 0.15 eV, a Γ-centred 3×3 mesh, and the Coulomb kernel cut off across the vacuum. The PAW files are Ti_sv, N_GW, Si_GW, C, H and Cl_GW. Each energy is the difference of two self-consistent total energies, with and without the hole (ΔSCF). The hole is spherical and has no spin, and the rest of the core is frozen. The runs have no spin. The electron goes to the Fermi level. Our own classical correction, for a charge and its mirror image with the calculated dipole, takes out the repulsion of the hole's periodic images. Charges are Bader's, from critic2, and count the hole's own. They're only a rough guide to a shift, since a hole makes its atom's basin swell, and the border between two atoms of one element moves easily. So a species' gain of Bader electrons overstates what the hole draws from the slab, most of all where its atom is bonded to the surface. A bond here is a distance within about 0.4 Å of the sum of two covalent radii. For H that is 0.3 Å, so a line's fragment may be named without an H that bridges to the surface.", "scale": "The calculation gives only differences, so each functional is made to match one measured line of each element, which no shift depends on: Si 2p3/2 at 107.1 eV in SiH4 gas (our estimate from the 107.3 eV that Ozaki et al., 2016 give for Si 2p, which we take for the doublet's centre); Cl 2p3/2 at 207.39 eV in HCl gas (as given by Beach, 1985); C 1s at 290.84 eV in CH4 gas (as given by Wang and Chong, 2025); Ti 2p3/2 at 453.8 eV from the Fermi level in titanium (as given by the X-Ray Data Booklet); N 1s at 405.52 eV in NH3 gas (as given by Jana and Herbert, 2023).", "known_errors": "Our lab check was on faces of metals, clean and with atoms or small molecules. r²SCAN missed 19 measured shifts of the substrate's own top atoms by 0.07 eV on average, or 20% of their mean size (RPBE by 0.06 eV and PBEsol by 0.06 eV), and by 0.1 at most, and had the right sign in 15 of the 15 of 0.2 eV or more. It missed 34 binding energies by 0.20 eV on average, or 0.05% (RPBE by 0.26 eV and PBEsol by 0.27 eV), and by 0.7 at most. In a change of those from one species or surface to another it missed by 0.29 eV, or 23% of the changes' mean size. That met our own marks. It had no case like this one, with such a species on this sort of substrate, so these values' errors may be larger. The scale of Ti is set in a metallic crystal, and carries over to other materials less well. On such scales r²SCAN's binding energies of gases were off from measurements by -0.1 to +0.1 eV for Sn, -1.2 to -0.3 eV for Ti, -1.1 to -0.3 eV for Cr, +0.3 to +0.4 eV for Fe and +0.2 to +0.9 eV for Co (at most 0.3%), and no other element was tested. A distance between such a line and another element's has that error too, and shifts between like compounds should be surer. On the molecules by which we chose the PAW files, r²SCAN's shifts differed on average from those of all-electron PySCF, whose whole core relaxes, by 0.18 eV for Si (7%; 6 molecules; 0.11 eV in the final-state part alone), 0.09 eV for Cl (3%; 7 molecules; 0.03 eV in the final-state part alone), 0.05 eV for C (1%; 10 molecules; 0.03 eV in the final-state part alone), 0.09 eV for Ti (3%; 3 molecules; 0.10 eV in the final-state part alone) and 0.04 eV for N (1%; 8 molecules; 0.02 eV in the final-state part alone). In tests on Al, Cu or Ru, a line moved by 0.02 eV on average and 0.07 at most with the holes twice as far apart, at the same coverage (6 holes, in PBEsol); by 0.01 eV on average and 0.02 at most with a finer k-mesh (6 holes, in PBEsol); by 0.04 eV on average and 0.14 at most with a cutoff of 600 eV and exact projectors (6 holes, in r²SCAN). At the top of a tall species the holes' distance moved one by 0.11 eV. No thicker slab of a metal was tested. No shift of a surface species from a free molecule was checked against measurements, and such a one also has the error of the face's vacuum level. The lines are for this coverage, and include the field of the species in the other cells. In three PBEsol tests outside metals, a quarter of the coverage moved a line by 0.14 to 0.37 eV, or 14 to 27% of the species' change to the vacuum level. A line also depends on its structure: bonds 0.02 Å shorter moved one molecule's Hf 4f by 0.22 eV.", "substrate": {"about": "Its own lines are of a hole in a supercell of 128 atoms of the bulk crystal, at the slab's calculated lattice. The scales' crystals have lattices of their own, so even a pure metal's line can differ a little from the one that sets its scale.", "binding_energy_eV": {"Ti 2p3/2": {"r²SCAN": 454.73, "RPBE": 454.75, "PBEsol": 454.76}, "N 1s": {"r²SCAN": 397.22, "RPBE": 397.22, "PBEsol": 397.43}}, "clean_face's_work_function_eV": {"r²SCAN": 2.71, "RPBE": 2.63, "PBEsol": 2.91}, "work_function_with_the_species_in_r²SCAN_eV": 3.92}, "lines": [{"line": "Si 2p3/2", "atom": "Si1", "which_is": "Si in CH3Cl2Si, bonded to C and 2 Cl, and to Ti of the surface", "atoms_like_it_with_itself": 1, "bond_lengths_ang": {"C": [1.87], "Cl": [2.21, 2.23], "surface Ti": [2.63]}, "height_over_the_clean_face's_outermost_heavy_atom_ang": 2.5, "binding_energy_eV": {"r²SCAN": 101.22, "RPBE": 101.13, "PBEsol": 101.17}, "shifts": [{"from": "free SiMeCl3's Si bonded to C and 3 Cl", "eV": {"r²SCAN": -5.23, "RPBE": -5.17, "PBEsol": -4.93}, "initial-state_part_in_r²SCAN_eV": -2.72, "final-state_part_in_r²SCAN_eV": -2.51}], "in_r²SCAN": {"bader_charge_without_and_with_the_hole_e": [1.56, 0.99], "species'_gain_of_bader_electrons_with_the_hole": 0.77, "correction_for_the_hole's_images_already_included_eV": -0.02}}, {"line": "Cl 2p3/2", "atom": "Cl2", "which_is": "Cl, bonded to Ti of the surface", "atoms_like_it_with_itself": 1, "bond_lengths_ang": {"surface Ti": [2.36]}, "height_over_the_clean_face's_outermost_heavy_atom_ang": 2.4, "binding_energy_eV": {"r²SCAN": 198.08, "RPBE": 198.04, "PBEsol": 198.03}, "shifts": [{"from": "free SiMeCl3's Cl bonded to Si", "eV": {"r²SCAN": -5.49, "RPBE": -5.52, "PBEsol": -5.33}, "initial-state_part_in_r²SCAN_eV": -2.97, "final-state_part_in_r²SCAN_eV": -2.52}], "in_r²SCAN": {"bader_charge_without_and_with_the_hole_e": [-0.7, -0.02], "species'_gain_of_bader_electrons_with_the_hole": 0.41, "correction_for_the_hole's_images_already_included_eV": -0.05}}, {"line": "C 1s", "atom": "C3", "which_is": "C in CH3Cl2Si, bonded to 3 H and Si", "atoms_like_it_with_itself": 1, "bond_lengths_ang": {"H": [1.09, 1.09, 1.09], "Si": [1.87]}, "height_over_the_clean_face's_outermost_heavy_atom_ang": 4.2, "doubt": "With a hole in every cell the work function is under 2 eV, so the species probably draws too many electrons. In one such test, putting the holes twice as far apart cut those by 30%, and the line by 0.11 eV. The hole draws much of an electron from the slab, although it lies over 4 Å above the surface. That state may be weak in a spectrum, whose main line would then lie higher.", "binding_energy_eV": {"r²SCAN": 284.61, "RPBE": 284.59, "PBEsol": 284.52}, "shifts": [{"from": "free SiMeCl3's C bonded to 3 H and Si", "eV": {"r²SCAN": -3.57, "RPBE": -3.61, "PBEsol": -3.5}, "initial-state_part_in_r²SCAN_eV": -1.81, "final-state_part_in_r²SCAN_eV": -1.76}], "in_r²SCAN": {"bader_charge_without_and_with_the_hole_e": [-0.74, -1.38], "species'_gain_of_bader_electrons_with_the_hole": 0.51, "correction_for_the_hole's_images_already_included_eV": -0.22}}, {"line": "Cl 2p3/2", "atom": "Cl4", "which_is": "Cl in CH3Cl2Si, bonded to Si, and to Ti of the surface", "atoms_like_it_with_itself": 2, "bond_lengths_ang": {"Si": [2.23], "surface Ti": [2.66]}, "height_over_the_clean_face's_outermost_heavy_atom_ang": 2.6, "binding_energy_eV": {"r²SCAN": 199.83, "RPBE": 199.73, "PBEsol": 199.7}, "shifts": [{"from": "free SiMeCl3's Cl bonded to Si", "eV": {"r²SCAN": -3.74, "RPBE": -3.82, "PBEsol": -3.66}, "initial-state_part_in_r²SCAN_eV": -1.38, "final-state_part_in_r²SCAN_eV": -2.36}], "in_r²SCAN": {"bader_charge_without_and_with_the_hole_e": [-0.76, -0.07], "species'_gain_of_bader_electrons_with_the_hole": 0.45, "range_of_the_like_atoms'_initial-state_shifts_from_this_one_eV": [0.0, 0.06], "correction_for_the_hole's_images_already_included_eV": -0.06}}, {"line": "Ti 2p3/2", "atom": "Ti5", "which_is": "surface Ti bonded to 5 N, and to Si of the species", "atoms_like_it_with_itself": 1, "bond_lengths_ang": {"N": [2.1, 2.1, 2.12, 2.13, 2.15], "species Si": [2.63]}, "height_over_the_clean_face's_outermost_heavy_atom_ang": -0.1, "binding_energy_eV": {"r²SCAN": 454.78, "RPBE": 454.75, "PBEsol": 454.73}, "shifts": [{"from": "the substrate's own line", "eV": {"r²SCAN": 0.05, "RPBE": 0.0, "PBEsol": -0.03}, "initial-state_part_in_r²SCAN_eV": 0.02, "final-state_part_in_r²SCAN_eV": 0.03}], "in_r²SCAN": {"bader_charge_without_and_with_the_hole_e": [1.8, 1.42], "correction_for_the_hole's_images_already_included_eV": 0.0}}, {"line": "Ti 2p3/2", "atom": "Ti6", "which_is": "surface Ti bonded to 5 N, and to Cl of the species", "atoms_like_it_with_itself": 3, "bond_lengths_ang": {"N": [2.06, 2.11, 2.11, 2.12, 2.12], "species Cl": [2.67]}, "height_over_the_clean_face's_outermost_heavy_atom_ang": -0.1, "binding_energy_eV": {"r²SCAN": 454.97, "RPBE": 454.95, "PBEsol": 454.95}, "shifts": [{"from": "the substrate's own line", "eV": {"r²SCAN": 0.24, "RPBE": 0.2, "PBEsol": 0.2}, "initial-state_part_in_r²SCAN_eV": 0.36, "final-state_part_in_r²SCAN_eV": -0.12}], "in_r²SCAN": {"bader_charge_without_and_with_the_hole_e": [1.87, 1.49], "range_of_the_like_atoms'_initial-state_shifts_from_this_one_eV": [-0.02, 0.28], "correction_for_the_hole's_images_already_included_eV": 0.0}}], "agreement_of_the_functionals": {"shifts_whose_sign_they_agree_on": 5, "shifts_whose_sign_they_disagree_on": 0, "other_shifts_within_0.1_eV_of_zero_in_one_or_more": 1, "their_mean_span": "0.15 eV, or 5% of the shifts' mean size"}, "clean_face's_top_atoms'_binding_energies_in_r²SCAN_eV": ["Ti bonded to 5 N, 0.2 Å deep: 454.80", "Ti bonded to 6 N, 2.2 Å deep: 454.55"], "structure": {"about": "In Å, with z along the outward normal. The atoms with lines are numbered, and the rest of the species and the slab's nearest atoms follow.", "cell_ang": [[10.77, 0.0, 0.0], [0.0, 10.77, 0.0], [0.0, 0.0, 22.0]], "atoms": ["Si1 0.00 0.00 0.00", "Cl2 -2.37 -2.69 -0.05", "C3 -0.59 -0.08 1.77", "Cl4 1.04 1.97 0.08", "Ti5 -0.70 -0.11 -2.53", "Ti6 1.82 -1.77 -2.55", "H -1.39 0.65 1.92", "H 0.21 0.13 2.47", "H -1.00 -1.08 1.96", "Cl 1.69 -1.41 0.09", "N 1.80 -1.77 -4.61", "N -0.67 -0.11 -4.63", "N -2.76 -0.52 -2.52", "N 2.23 -3.84 -2.49", "N 3.89 -1.35 -2.51", "N 1.41 0.31 -2.58", "N -1.10 1.97 -2.52", "N -0.26 -2.19 -2.54", "Ti -2.33 -2.60 -2.41", "Ti 0.99 2.38 -2.55", "Ti -2.72 -0.55 -4.64", "Ti 3.87 -1.36 -4.64", "Ti -1.07 1.94 -4.63", "Ti -0.28 -2.16 -4.63", "Ti 2.22 -3.83 -4.64", "Ti 1.38 0.30 -4.63", "Ti 4.29 -3.42 -2.63", "Ti -3.17 1.55 -2.64", "Ti 0.15 -4.25 -2.63", "Ti 3.48 0.72 -2.63", "N -1.91 -4.68 -2.54", "N 6.35 -3.01 -2.54", "N 3.07 2.79 -2.51"]}, "run_times": ["the ground state of a slab in VASP, in PBEsol and then RPBE and then r²SCAN (112 atoms): 3,321 s on 16 vCPUs (AMD EPYC).", "a core hole of a slab in VASP, in PBEsol and then RPBE and then r²SCAN, 6 runs (112 atoms): 3,368 to 4,371 s each on 16 vCPUs (AMD EPYC, Intel Xeon)."]}